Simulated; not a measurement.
{"formula": "Ti6ZnC4", "space_group": "Cmcm", "property": "electric field gradients and quadrupole couplings", "method": {"name": "r²SCAN", "program": "dft", "known_error": "In our tests on 74 crystals, 83 quadrupole couplings of various elements lay typically 10% from the measured ones, and within 25% four times in five, though small ones can be far off."}, "notes": ["The gradients are for atoms at rest. Vzz is the tensor's principal value of largest size. A coupling is the size of eQVzz/h, for the isotope's tabulated quadrupole moment Q (Stone, IAEA, INDC(NDS)-0833, 2021). A site's number counts its element's sites in the structure's order."], "caution": "Some of these results are doubtful; see the notes after them.", "structure": {"cell": {"a": 3.115, "b": 10.325, "c": 16.296}, "sites": [["Ti", "4a", 0, 0, 0], ["Ti", "4c", 0, 0.1448, 0.25], ["Ti", "8f", 0, 0.2741, 0.5773], ["Ti", "8f", 0, 0.4655, 0.1487], ["Zn", "4c", 0, 0.8415, 0.25], ["C", "8f", 0, 0.091, 0.1219], ["C", "8f", 0, 0.3614, 0.0403]], "relaxed_in": "r²SCAN", "starting_structure": "a calculated one from the Alexandria database"}, "values": {"sites": {"Ti1": {"Vzz_1e21_V_per_m2": -1.96, "asymmetry": 0.64, "isotope": "49Ti", "quadrupole_coupling_size_MHz": 11.7, "highest_NQR_line_MHz": 2.41}, "Ti2": {"Vzz_1e21_V_per_m2": -5.11, "asymmetry": 0.44, "isotope": "49Ti", "quadrupole_coupling_size_MHz": 30.5, "highest_NQR_line_MHz": 6.41}, "Ti3": {"Vzz_1e21_V_per_m2": 2.61, "asymmetry": 0.09, "isotope": "49Ti", "quadrupole_coupling_size_MHz": 15.6, "highest_NQR_line_MHz": 3.34}, "Ti4": {"Vzz_1e21_V_per_m2": 1.76, "asymmetry": 0.57, "isotope": "49Ti", "quadrupole_coupling_size_MHz": 10.5, "highest_NQR_line_MHz": 2.18}, "Zn": {"Vzz_1e21_V_per_m2": 1.74, "asymmetry": 0.98, "isotope": "67Zn", "quadrupole_coupling_size_MHz": 5.14, "highest_NQR_line_MHz": 1.37}, "C1": {"Vzz_1e21_V_per_m2": -0.36, "asymmetry": 0.23}, "C2": {"Vzz_1e21_V_per_m2": -0.86, "asymmetry": 0.47}}}, "ground_state": {"method": "r²SCAN", "program": "dft", "energy_above_hull_meV_per_atom": 29, "magnetic_order": "none"}, "notes_on_the_results": {"notes": ["At Ti1, Ti2, Ti3, Ti4, C1 and C2, a coarser mesh of k-points may change the gradient by up to a quarter, or by 0.04 × 10²¹ V/m² where it is small.", "Where the asymmetry is near 1, Vzz's sign and axis say little."]}, "run_times": {"this_property": ["r²SCAN single point with electric field gradients, 2 runs (22 atoms): 19 s (768 k-points) and 25 s (441 k-points) on 16 vCPUs."]}}